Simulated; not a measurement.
{"formula": "Sr2CoIrO6", "space_group": "P-1", "property": "band gap and magnetic moments under pressure", "method": {"name": "r²SCAN+U (U = 2.3 eV on Co), from cells of slightly less and more volume with the shape and atoms relaxed, at 0 K", "program": "dft", "known_error": "In our tests of r²SCAN on nine mostly stiff crystals without moments, the gap's dE/d ln V was on average 1.0 eV from the measured one and its dE/dP 7 meV per GPa, though a soft crystal's error per GPa can be many times that, and those tests say nothing of a magnet's slopes."}, "notes": ["The slopes leave out spin–orbit coupling, which can change them.", "The remaining notes are on the crystal's structure and ground state.", "With spin–orbit coupling a gap in r²SCAN+U is usually too narrow, so it needn't be nearer the real one than the gap without.", "The magnetic orders were compared without spin–orbit coupling, which is strong on Ir, and can change which is lowest.", "r²SCAN+U can choose the wrong magnetic order, or give one to a crystal that really has none."], "caution": "Some of these results are doubtful; see the notes after them.", "values": {"gap_slope_with_pressure_meV_per_GPa": null, "gap_slope_with_log_volume_eV": null, "least_direct_gap_slope_with_log_volume_eV": null, "log_moment_slope_with_log_volume": null, "hydrostatic_bulk_modulus_GPa": null}, "structure": {"cell": {"a": 5.558, "b": 5.578, "c": 5.565, "alpha": 59.8, "beta": 61.1, "gamma": 60.28}, "sites": [["Sr", "2i", 0.253, 0.2493, 0.2485], ["Co", "1a", 0, 0, 0], ["Ir", "1h", 0.5, 0.5, 0.5], ["O", "2i", 0.1966, 0.7323, 0.3171], ["O", "2i", 0.285, 0.7167, 0.7659], ["O", "2i", 0.2963, 0.2211, 0.7736]], "relaxed_in": "r²SCAN+U (U = 2.3 eV on Co)", "starting_structure": "a calculated one, made by putting other elements into a structure from the Materials Project or the Crystallography Open Database and relaxing it with the learned potential PET-OMat"}, "ground_state": {"method": "r²SCAN+U", "program": "dft", "energy_above_hull_meV_per_atom": 0, "band_gap_eV": 0.65, "band_gap_with_spin_orbit_eV": 0.5, "magnetic_order": "antiferromagnetic"}, "notes_on_the_results": {"notes": ["Under pressure the cell's shape doesn't follow smoothly, so the numbers that follow may be far off, and don't count as results. With 2% less and more volume (steps of 0.02 in ln V), and the shape and atoms relaxed, in the same magnetic order, the pressure changes by +18.25 and −19.95 GPa, which is a bulk modulus of 955 GPa. Each 1% of volume changes a by −1.22%, b by 0.47% and c by 1.02%, and the angles too. The r²SCAN+U gap changes by −36 meV when squeezed and by +51 meV when stretched. Those make no single slope. The squeezed side alone gives a dE/d ln V of 1.80 eV and the stretched side 2.56, and neither counts as a result. The least direct gap changes by −64 meV when squeezed and by −30 meV when stretched. Those make no single slope. The squeezed side alone gives a dE/d ln V of 3.18 eV and the stretched side −1.49, and neither counts as a result. The integral of the spin density's size, which is 0.57 μB per atom, changes by −0.26% when squeezed and by +0.43% when stretched, so d ln m/d ln V is 0.17.", "The remaining notes are on the crystal's structure and ground state.", "The crystal has moments on Ir, which has no U, and in our tests on such compounds the gap in r²SCAN+U was typically a third of HSE06's."]}, "run_times": {"this_property": ["r²SCAN+U relaxation in a fixed cell, 11 runs (20 atoms, 150 k-points, spin-polarised): from 28 s (1 step) to 6.3 min (11 steps) on 16 vCPUs (AMD EPYC), summing to 19 min.", "r²SCAN+U single point with band energies, 3 runs (20 atoms, 150 k-points, spin-polarised): from 32 s (bands at 65 k-points) to 39 s (bands at 96 k-points) on 16 vCPUs (AMD EPYC), summing to 1.7 min.", "Together these used 5.4 vCPU-hours."]}}